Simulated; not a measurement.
{"formula": "Sr7Mn4O15", "space_group": "P2_1/c", "property": "lattice thermal conductivity", "of": {"temperature_K": 600}, "method": {"name": "the phonons' Boltzmann equation with three-phonon, four-phonon and isotope scattering but none by spins, and wave-like tunnelling between branches, on forces from r²SCAN+U", "program": "The DFT code, phono3py 4.13 and FourPhonon 1.3, with our own scripts for the force constants", "known_error": "In our test of r²SCAN near 300 K on 7 crystals with such strongly damped phonons, it was typically a factor of 1.4 from the measured value, and mostly too low. None of those was a metal or a magnet, or held hydrogen."}, "notes": ["The crystal is taken as perfectly ordered, and any mixing of its elements on one kind of site, as in a solid solution, would usually lower the conductivity, and greatly if their masses differ widely.", "The conductivity is a mean over directions, for the perfect lattice as it is at 0 K, whether or not that survives to this temperature.", "The force constants were fitted to the forces in 70 randomly displaced supercells, with Born charges found by perturbation theory with PBEsol+U, on the crystal as relaxed in that, with a U of 3.9 eV on Mn.", "The forces are those of the antiferromagnetic state that was calculated, at 0 K. Heat that the spins carry is left out, and so is their scattering of phonons. That scattering would lower the lattice's part, above all where the spins are disordered. In our test at 300 K, MnF₂, MnO and MnTe, and NiO and Fe₂O₃ with a U, came out at 0.7 to 1.4 times their measured conductivities, but Cr₂O₃ at 3.4 times.", "The strongest bonds set the cubic forces' share, which says little of a loosely held atom.", "The carriers' medians are weighted by the heat that each mode carries, and that of the free path needn't be the product of the other two. These medians follow whichever modes still carry the heat, so more scattering can raise them.", "Branches are counted from the lowest at each wavevector.", "The phonons' mesh has 75 wavevectors, and a listed mode's share of the heat is that of all its equivalent wavevectors together. The modes nearest Γ also stand for the longer waves that the mesh misses, so their shares, and those of the lowest frequencies, depend on the mesh. The four-phonon rates are sampled at random, so the lifetime and share of a mode that is scattered mostly that way can be far off.", "Tunnelling between branches is in the conductivity, and is left out of the shares of the heat and of the medians.", "An element's sites are numbered in the order in which the structure lists them.", "The heat capacity and the diffusivity too are the vibrations' alone.", "Wavevectors q are in the reciprocal axes of the conventional cell.", "The remaining notes are on the crystal's structure and ground state.", "In our tests on oxides, the gap in r²SCAN with a U missed measured ones by 0.5 eV on average, and was about as often too wide as too narrow.", "r²SCAN+U can choose the wrong magnetic order, or give one to a crystal that really has none."], "caution": "Some of these results are doubtful; see the notes after them.", "structure": {"cell": {"a": 6.821, "b": 9.629, "c": 10.378, "beta": 91.85}, "sites": [["Sr", "2a", 0, 0, 0], ["Sr", "4e", 0.1493, 0.1497, 0.303], ["Sr", "4e", 0.3223, 0.0026, 0.6677], ["Sr", "4e", 0.4982, 0.6859, 0.4655], ["Mn", "4e", 0.0758, 0.666, 0.9259], ["Mn", "4e", 0.2784, 0.6693, 0.7212], ["O", "2c", 0, 0, 0.5], ["O", "4e", 0.007, 0.6008, 0.7537], ["O", "4e", 0.1629, 0.245, 0.5479], ["O", "4e", 0.1784, 0.6754, 0.3377], ["O", "4e", 0.1831, 0.7246, 0.083], ["O", "4e", 0.3372, 0.5818, 0.8842], ["O", "4e", 0.3396, 0.5185, 0.6237], ["O", "4e", 0.476, 0.2473, 0.7879]], "relaxed_in": "r²SCAN+U (U = 1.7 eV on Mn)", "starting_structure": "a calculated one from the Materials Project"}, "values": {"conductivity_W_per_m_K": 1.2, "conductivity_by_axis_W_per_m_K": {"a": 1.1, "b": 1.2, "c": 1.4}, "isotopically_pure_conductivity_W_per_m_K": 1.2, "conductivity_in_100_nm_grains_W_per_m_K": 1.2, "conductivity_by_axis_within_one_100_nm_grain_W_per_m_K": {"a": 1.1, "b": 1.2, "c": 1.3}, "frequency_below_which_heat_is_carried_in_100_nm_grains_cm-1": {"50%": 54, "90%": 503}, "percent_of_heat_by_the_lowest_three_branches_in_100_nm_grains": 58, "lattice_thermal_diffusivity_mm2_per_s": 0.42, "isochoric_heat_capacity_MJ_per_m3_K": 2.96, "heat_carriers": {"median_free_path_nm": 6.6, "median_speed_km_per_s": 2.9, "median_lifetime_ps": 2.3, "percent_of_heat_capacity_that_carries_half_the_heat": 0.38}, "frequency_below_which_heat_is_carried_cm-1": {"50%": 51, "90%": 484}, "percent_of_heat_by_frequency_cm-1": {"0 to 100": 70, "100 to 200": 10, "200 to 300": 4, "300 to 400": 3, "400 to 500": 3, "500 to 600": 4, "600 to 700": 4, "over 700": 2}, "percent_of_heat_by_branch": {"1": 25, "2": 29, "3": 8, "4": 2, "5": 1, "6": 1, "7 to 156": 34}, "modes_that_carry_the_most_heat": [{"branch": 3, "at": "q = (0, 1/5, 0)", "equivalent_wavevectors": 2, "frequency_cm-1": 42, "speed_km_per_s": 5.8, "lifetime_ps": 4.5, "percent_of_heat": 5.6}, {"branch": 2, "at": "q = (1/5, 0, 0)", "equivalent_wavevectors": 2, "frequency_cm-1": 35, "speed_km_per_s": 3.4, "lifetime_ps": 7.4, "percent_of_heat": 5.3}, {"branch": 2, "at": "q = (0, 0, 1/3)", "equivalent_wavevectors": 2, "frequency_cm-1": 36, "speed_km_per_s": 3.2, "lifetime_ps": 6.1, "percent_of_heat": 4.6}, {"branch": 1, "at": "q = (1/5, 0, 0)", "equivalent_wavevectors": 2, "frequency_cm-1": 33, "speed_km_per_s": 3.1, "lifetime_ps": 7.7, "percent_of_heat": 4.5}, {"branch": 1, "at": "q = (0, 1/5, 1/3)", "equivalent_wavevectors": 4, "frequency_cm-1": 41, "speed_km_per_s": 3.0, "lifetime_ps": 3.8, "percent_of_heat": 3.8}, {"branch": 1, "at": "q = (0, 0, 1/3)", "equivalent_wavevectors": 2, "frequency_cm-1": 34, "speed_km_per_s": 3.0, "lifetime_ps": 5.2, "percent_of_heat": 3.5}, {"branch": 2, "at": "q = (0, 1/5, 0)", "equivalent_wavevectors": 2, "frequency_cm-1": 25, "speed_km_per_s": 3.4, "lifetime_ps": 8.1, "percent_of_heat": 3.4}, {"branch": 1, "at": "q = (1/5, 1/5, 0)", "equivalent_wavevectors": 4, "frequency_cm-1": 38, "speed_km_per_s": 2.9, "lifetime_ps": 4.2, "percent_of_heat": 3.4}], "heat_capacity_weighted_anharmonic_linewidth_percent_of_frequency": 6.2, "cubic_forces_at_classical_thermal_displacements_percent_of_harmonic": 20, "four_phonon_percent_of_heat_carrying_phonons_scattering": 18, "tunnelling_percent_of_conductivity": 58}, "ground_state": {"method": "r²SCAN+U", "program": "dft", "energy_above_hull_meV_per_atom": 0, "magnetic_order": "antiferromagnetic"}, "notes_on_the_results": {"notes": ["The conductivity would be 12% higher without four-phonon scattering, and unchanged in the relaxation-time approximation.", "Our own correction for the longest sound waves, which phono3py's mesh samples poorly, gives 8% of the conductivity.", "The grains' walls are taken to scatter every phonon. The conductivity in grains includes 0.72 W/(m K) of tunnelling, which was calculated again with the walls' scattering added to the modes' widths. The values by axis within one grain include tunnelling.", "Tunnelling isn't calculated again for the mean values without four-phonon scattering and with one isotope of each element, but is held at 0.72 W/(m K).", "By the fitted force constants, the lowest optical mode at Γ is 61 cm⁻¹, with 59% of its kinetic energy on Sr (30% on Sr3 and 18% on Sr1) and 39% on O (10% on O7); and the lowest mode of the waves that double the cell, at q = (0, 1/2, 0), is 48 cm⁻¹, with 67% of its kinetic energy on Sr (33% on Sr3 and 16% on Sr4), 20% on O and 14% on Mn. A mode can be low because its atoms are heavy, so these shares needn't show which atom is held most loosely.", "At 600 K its phonons are strongly damped. Heat then also shifts their frequencies, which is left out, and can change the value by a third or more.", "A separate calculation of its harmonic spectrum, by frozen waves, found no imaginary mode at its own wavevectors."]}, "run_times": {"this_property": ["Drawing of randomly displaced supercells: 8 s on 4 vCPUs (Intel Xeon).", "r²SCAN+U single point, 74 runs (spin-polarised): from 23 s (208 atoms, 1 k-point) to 7.4 min (260 atoms, 4 k-points) on 16 vCPUs, summing to 2.4 h.", "PBEsol+U single point, 2 runs (52 atoms, spin-polarised): 24 s (16 k-points) and 91 s (60 k-points) on 16 vCPUs (Intel Xeon).", "PBEsol+U relaxation (52 atoms, 16 k-points, spin-polarised, 5 steps): 49 s on 16 vCPUs (Intel Xeon).", "PBEsol+U single point with band energies, 3 runs (52 atoms, 60 k-points, spin-polarised): from 89 s (bands at 15 k-points) to 3.1 min (bands at 48 k-points) on 16 vCPUs (Intel Xeon), summing to 6.8 min.", "PBEsol+U DFPT permittivity and Born charges with their ground state (52 atoms, 24 k-points, further k-points of its own for the field's response, spin-polarised): 6.1 min on 16 vCPUs (Intel Xeon).", "phono3py and FourPhonon, phonon Boltzmann transport with three-phonon scattering and randomly sampled four-phonon processes, after a fit of force constants to given forces (52 atoms, 75 three-phonon q-points): 25 min on 16 vCPUs (AMD EPYC).", "Together these used 49 vCPU-hours."]}}